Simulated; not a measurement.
{"formula": "CsFe(SeO4)2", "space_group": "P-3m1", "property": "magnetic ordering temperature, exchange couplings and magnons", "method": {"name": "r²SCAN+U (U = 2.5 eV on Fe) fit to collinear orders' energies, with a classical Monte Carlo", "program": "The DFT code and UppASD 6.0.2", "known_error": "On oxides and fluorides with a U it was mostly too low, and came within a quarter of the measured ordering temperature for 7 of 9 in our first test but only 1 of 11 in a second, where it gave 0.1 to 2 times the measured one, and it was far too high for a ferromagnetic iodide."}, "notes": ["These values belong to the calculated collinear order, which may well not be the real one, and another order would have others.", "The couplings are from the energies of collinear orders, with the relaxed crystal held. 6 runs were made, in cells of up to 24 atoms. The k-meshes have 24 to 36 points.", "The model leaves out anisotropy, which can hold a collinear order against a small gain.", "The Curie–Weiss temperature is much rougher than an ordering temperature, and can have the wrong sign where couplings compete.", "A coupling's neighbours are the number of such pairs that an atom of its first site has, on average.", "With the same couplings, quantum spins S would have mean-field and Curie–Weiss temperatures (S + 1)/S times as large as these classical ones.", "With a U the couplings and magnons may still be too strong. Classical spins order too low, which can hide that in the temperature.", "The remaining notes are on the crystal's structure and ground state.", "In our tests on oxides, the gap in r²SCAN with a U missed measured ones by 0.5 eV on average, and was about as often too wide as too narrow.", "r²SCAN+U can choose the wrong magnetic order, or give one to a crystal that really has none."], "caution": "Some of these results are doubtful; see the notes after them.", "values": {"neel_temperature_K": null, "mean_field_temperature_K": null, "curie_weiss_temperature_K": -51, "model_keeps_the_order": false, "magnon_bandwidth_meV": null, "mean_spins_with_what_they_induce_μB": {"Fe": 5.0}, "chief_couplings": [{"pair": "Fe–Fe", "distance_Å": 5.41, "neighbours": 6, "spins": "67% opposed", "J_meV": -2.17}, {"pair": "Fe–Fe", "distance_Å": 8.56, "neighbours": 2, "spins": "parallel", "J_meV": -0.02}]}, "structure": {"cell": {"a": 5.412, "c": 8.556}, "sites": [["Cs", "1a", 0, 0, 0], ["Fe", "1b", 0, 0, 0.5], ["Se", "2d", "1/3", "2/3", 0.295], ["O", "2d", "1/3", "2/3", 0.1063], ["O", "6i", 0.1672, 0.8328, 0.3569]], "relaxed_in": "r²SCAN+U (U = 2.5 eV on Fe)", "starting_structure": "a calculated one from the Materials Cloud three-dimensional crystals database, as copied in the data set Massive Atomic Diversity"}, "ground_state": {"method": "r²SCAN+U", "program": "dft", "energy_above_hull_meV_per_atom": 46, "magnetic_order": "antiferromagnetic"}, "notes_on_the_results": {"notes": ["They are fitted to E = −Σ J e·e over pairs of unit vectors, so a positive J favours parallel spins. There are 2 couplings, out to 8.6 Å, which take in those of longer bonds. The fit misses the energies by 0.01 meV per spin, where those energies span 8.7 meV per spin.", "All of one atom's couplings add up to: Fe +4.31 meV. In such a sum each counts as positive where it favours this order. In the model, parallel spins lie 8.7 meV per spin above this order, with the structure held.", "Cooled in UppASD, the model ends in a spiral or canted state, 1.1 meV per spin below this order. That gain is 34.2% of the cooled state's energy. In that state the Fe–Fe pairs at 5.41 Å that are parallel in this order have a mean cosine of −0.50, and the Fe–Fe pairs at 5.41 Å that are opposed in this order have a mean cosine of −0.50.", "In a classical Monte Carlo (UppASD) the cooled state orders at 8.7 K, against 25 K in mean field. Since that state isn't the collinear order that was calculated, neither of its temperatures is given as a value. In one direction its order has next to no stiffness, since its layers or chains are hardly coupled or since couplings cancel, and a lone layer or chain of such spins never quite orders. So the Monte Carlo's figure is only an estimate: the temperature at which the order spreads across the finite sample that was simulated, or across one of its layers. Whether and where the real crystal orders would depend on its anisotropy and on quantum fluctuations, which are left out.", "The remaining notes are on the crystal's structure and ground state.", "The crystal lies 46 meV per atom above another structure of this formula, one from Alexandria in space group R-3.", "A non-collinear magnetic order, of which none was calculated, is likely to be lower."]}, "run_times": {"this_property": ["r²SCAN+U single point, 4 runs (24 atoms, 24 k-points, spin-polarised): 9 to 12 s each on 16 vCPUs (AMD EPYC), summing to 41 s.", "r²SCAN+U single point, 2 runs (24 atoms, 36 k-points, spin-polarised): 24 to 25 s each on 4 vCPUs (AMD EPYC).", "UppASD, classical Heisenberg Monte Carlo temperature scan with the model's ground state (2 spins and 8 couplings per cell, supercells of some thousands of spins): 35 s on 16 vCPUs (Intel Xeon).", "Together these used 24 vCPU-minutes."]}}